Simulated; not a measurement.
{"formula": "K2RuONCl5", "space_group": "Pnma", "property": "Mössbauer parameters", "of": {"nucleus": "99Ru"}, "method": {"name": "r²SCAN", "program": "dft", "known_error": "In our tests its isomer shifts missed 11 measured ones by 0.06 mm/s on average, of a range of 1.9."}, "notes": ["The parameters are for atoms at rest. Velocities are for the γ ray of 89.4 keV. The coupling is eQVzz, for the excited level's tabulated quadrupole moment Q of +231 mb (Stone, IAEA, INDC(NDS)-0833, 2021).", "The isomer shift is against Ru metal, from the density at the nucleus by a straight line that is fitted to the measured shifts of 11 sites. Four of those are complex ions, which we calculated in salts of our own choice. We haven't compared this nucleus's calculated couplings with measured ones.", "The remaining notes are on the crystal's structure and ground state.", "The gap of a halide in r²SCAN is typically 25 to 35% too narrow, by our tests."], "values": {"sites": {"Ru": {"isomer_shift_mm_per_s": -0.35, "quadrupole_coupling_mm_per_s": 0.31, "Vzz_1e21_V_per_m2": 4.05, "asymmetry": 0.19, "Vzz_axis": "towards a neighbouring N"}}}, "structure": {"cell": {"a": 13.225, "b": 10.395, "c": 6.977}, "sites": [["K", "8d", 0.1458, 0.0013, 0.1446], ["Ru", "4c", 0.1071, 0.25, 0.674], ["O", "4c", 0.451, 0.25, 0.1091], ["N", "4c", 0.0089, 0.25, 0.5119], ["Cl", "4c", 0.0041, 0.25, 0.9554], ["Cl", "4c", 0.2227, 0.25, 0.4091], ["Cl", "4c", 0.2513, 0.25, 0.8777], ["Cl", "8d", 0.112, 0.0206, 0.6847]], "relaxed_in": "r²SCAN", "starting_structure": "a measured one from the Crystallography Open Database"}, "ground_state": {"method": "r²SCAN", "program": "dft", "energy_above_hull_meV_per_atom": 0, "magnetic_order": "none"}, "notes_on_the_results": {"notes": ["By Löwdin's projections, Ru's d orbitals hold 6.71 electrons, and dxy + dx²−y² − (dxz + dyz)/2 − dz² is +0.54, with z along the axis of Vzz. These counts move charge from anions to cations, so they compare only between sites with like neighbours, and to about 0.03 electron. A positive imbalance makes Vzz more positive, but uneven p orbitals, which aren't counted, often outweigh it."]}, "run_times": {"this_property": ["r²SCAN single point with electric field gradients (40 atoms, 54 k-points): 19 s on 16 vCPUs (AMD EPYC).", "r²SCAN single point (40 atoms, 54 k-points): 41 s on 16 vCPUs (AMD EPYC).", "Together these used 16 vCPU-minutes."]}}